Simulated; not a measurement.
{"formula": "MgRuCuSn", "space_group": "F-43m", "property": "relaxed structure and formation energy", "method": {"name": "r²SCAN", "program": "dft", "known_error": "On alloys and other crystals with few anions or none in our tests, it missed measured formation enthalpies by 0.05 eV per atom and volumes by 1.5% on average. Its competing phases and elements may have used any of our builds. Put on one zero, their energies agreed within 0.13 meV per atom in nine of ten, but about one magnetic run in fifty ended in another state."}, "notes": ["A learned potential took the relaxation's first steps, and DFT finished it. No distortion of lower symmetry was looked for, except any that an order of spins or orbitals brings, so the crystal may be unstable against one.", "The values with spin–orbit coupling rest on a further run, with no atom moved. All the others leave it out.", "The hull is built from a list of measured and predicted phases of these elements, in the same method. Most of those were relaxed by a learned potential and then loosely by DFT, which in a few left the potential's cell as it was.", "In our tests the cohesive energies of 22 transition metals missed by 0.4 eV per atom on average, and a compound carries its elements' errors in proportion.", "The states at the Fermi level are averaged over about 0.1 eV.", "Our list of phases has no other structure of this formula, so none was compared.", "r²SCAN puts grey tin, the reference for Sn, about 0.1 eV per atom too far below white tin, the metal (against the real difference in Mehl et al., arXiv:2010.07168). So a metal's formation energy can be about 0.1 eV too high for each Sn atom, as our fit to measured intermetallics also finds, with a wide scatter. That changes its energy above the hull only where elemental Sn is a competing phase."], "values": {"formation_energy_eV_per_atom": -0.046, "energy_above_hull_meV_per_atom": 122, "cohesive_energy_eV_per_atom": 3.84, "band_gap_eV": 0.0, "states_at_fermi_level_per_eV_per_atom": 0.47, "unenhanced_sommerfeld_coefficient_mJ_per_K2_per_mol_of_atoms": 1.1, "density_g_per_cm3": 8.19, "volume_Å3_per_atom": 15.6, "magnetic_order": "none", "formation_energy_with_spin_orbit_eV_per_atom": -0.044, "band_gap_with_spin_orbit_eV": 0.0, "states_at_fermi_level_with_spin_orbit_per_eV_per_atom": 0.47, "dimensions_of_bonding": 3, "is_polar": false, "nearest_neighbours_Å": {"Mg–Cu": 2.73, "Mg–Ru": 2.73, "Ru–Sn": 2.73}, "neighbours": {"Mg": "4 Ru at 2.73 Å, 4 Cu at 2.73 Å and 6 Sn at 3.15 Å", "Ru": "4 Sn at 2.73 Å, 4 Mg at 2.73 Å and 6 Cu at 3.15 Å", "Cu": "4 Mg at 2.73 Å, 4 Sn at 2.73 Å and 6 Ru at 3.15 Å", "Sn": "4 Ru at 2.73 Å, 4 Cu at 2.73 Å and 6 Mg at 3.15 Å"}, "lowest_mixture_of_other_formulas": [{"formula": "MgRuSn", "space_group": "P4/nmm", "share_of_atoms": 0.375, "formation_energy_eV_per_atom": -0.215, "structure_is_from": "OQMD"}, {"formula": "MgRu4Sn3", "space_group": "R-3m", "share_of_atoms": 0.25, "formation_energy_eV_per_atom": -0.169, "structure_is_from": "our own calculations"}, {"formula": "MgCu2", "space_group": "Fd-3m", "share_of_atoms": 0.188, "formation_energy_eV_per_atom": -0.126, "structure_is_from": "the Materials Project"}, {"formula": "MgCu4Sn", "space_group": "F-43m", "share_of_atoms": 0.188, "formation_energy_eV_per_atom": -0.118, "structure_is_from": "the Materials Project"}], "energy_above_that_mixture_meV_per_atom": 122}, "structure": {"cell": {"a": 6.297}, "sites": [["Mg", "4a", 0, 0, 0], ["Ru", "4c", 0.25, 0.25, 0.25], ["Cu", "4d", 0.75, 0.75, 0.75], ["Sn", "4b", 0.5, 0.5, 0.5]], "relaxed_in": "r²SCAN", "before_relaxation": {"source": "a calculated one from the Alexandria database", "space_group": "F-43m", "cell": {"a": 6.358}, "sites": [["Mg", "4a", 0, 0, 0], ["Ru", "4c", 0.25, 0.25, 0.25], ["Cu", "4d", 0.75, 0.75, 0.75], ["Sn", "4b", 0.5, 0.5, 0.5]]}}, "notes_on_the_results": {"notes": ["The formation energy is relative to hcp Mg, hcp Ru, fcc Cu and grey Sn.", "No lower state came from starting with parallel or opposed spins."]}, "run_times": {"relaxation_and_ground_state": ["The learned potential PET-MAD, first guess at the structure, which DFT may not use (4 atoms): 13 s on 4 vCPUs (AMD EPYC).", "r²SCAN single point, 7 runs: from 4 s (4 atoms, 8×8×8 k-mesh, light settings) to 30 s (8 atoms, 256 k-points, spin-polarised, light settings) on 4 vCPUs (Intel Xeon), summing to 1.7 min.", "r²SCAN relaxation, 2 runs (4 atoms, 4 steps): 11 s (9×9×9 k-mesh) and 28 s (15×15×15 k-mesh) on 4 vCPUs (Intel Xeon).", "r²SCAN single point with band energies (4 atoms, 9×9×9 k-mesh, bands at 132 k-points): 10 s on 4 vCPUs (Intel Xeon).", "r²SCAN single point with density of states (4 atoms, 13×13×13 k-mesh): 16 s on 4 vCPUs (Intel Xeon).", "r²SCAN+SOC single point with density of states (4 atoms, 13×13×13 k-mesh): 15 s on 16 vCPUs (Intel Xeon).", "Together these used 16 vCPU-minutes."]}}